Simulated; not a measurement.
{"formula": "ZrTiNb14", "space_group": "Cmmm", "property": "Bader charges", "method": {"name": "r²SCAN, with Bader's analysis of the density", "program": "our DFT code", "known_error": "In our tests on over 100 crystals, our DFT code's and VASP's mean charges of an element differed by 0.01 e in the median, and by about 0.3 e at most, in perchlorates, where our DFT code's match a calculation with all the electrons."}, "notes": ["Sites are numbered by element in the order of the structure's list, and are given only where an element's atoms differ by 0.05 e or more.", "A Bader charge is not an oxidation state: in a salt it's usually smaller, and in an alloy it also counts how the atoms share the space.", "Our own script averages the atoms' charges, and gives any maximum of the density on a bond between two like atoms of a non-metal or metalloid to those atoms.", "Electrons between the atoms, as in an electride, count as an atom's unless the density has a maximum there."], "values": {"mean_charges_e": {"Zr": 0.76, "Ti": 0.89, "Nb": -0.12}, "charges_of_unlike_sites_e": {"Nb1": -0.02, "Nb2": -0.04, "Nb3": -0.38, "Nb4": 0.04, "Nb5": -0.09, "Nb6": -0.14}, "mean_basin_volumes_Å3": {"Zr": 16.1, "Ti": 12.6, "Nb": 18.8}}, "structure": {"cell": {"a": 6.638, "b": 9.48, "c": 9.271}, "sites": [["Zr", "2a", 0, 0, 0], ["Ti", "2b", 0.5, 0, 0], ["Nb", "2c", 0.5, 0, 0.5], ["Nb", "2d", 0, 0, 0.5], ["Nb", "4e", 0.25, 0.25, 0], ["Nb", "4f", 0.25, 0.25, 0.5], ["Nb", "8n", 0, 0.2516, 0.247], ["Nb", "8o", 0.2528, 0, 0.2597]], "relaxed_in": "r²SCAN", "starting_structure": "a calculated one from the Alexandria database"}, "ground_state": {"method": "r²SCAN", "program": "our DFT code", "energy_above_hull_meV_per_atom": 34, "magnetic_order": "none"}, "run_times": {"this_property": ["Our DFT code, r²SCAN single point with Bader charges (16 atoms, 768 k-points): 52 s on 16 vCPUs (Intel Xeon)."]}}